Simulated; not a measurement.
{"formula": "La3Co4P4", "space_group": "Immm", "property": "electric field gradients and quadrupole couplings", "method": {"name": "r²SCAN", "program": "dft", "known_error": "In our tests on 74 crystals, none a known magnet or with a U, 83 quadrupole couplings lay typically 10% from the measured ones, but small ones can be far off, and in four salts with nearly degenerate d orbitals Fe's Mössbauer splittings were mostly 1.6 to 3 times too large."}, "notes": ["The gradients are for atoms at rest. Vzz is the tensor's principal value of largest size. A coupling is the size of eQVzz/h, for the isotope's tabulated quadrupole moment Q (Stone, IAEA, INDC(NDS)-0833, 2021). A site's number counts its element's sites in the structure's order.", "The gradients are those of the magnetic state, whose order, uneven filling of the orbitals or slight distortion can give a site a gradient or an asymmetry that the structure's symmetry forbids. Where it makes a site's atoms differ, the largest is given. An NQR line leaves out the hyperfine field of that order, which would split it.", "The remaining notes are on the crystal's structure and ground state.", "r²SCAN puts the magnetic metals Cr, Fe and Co too low in energy beside many of their compounds, so one that has been made can seem unstable, most of all where that element is among its competing phases.", "r²SCAN can give a metal moments that are too large, or that the real one lacks, and can choose the wrong order."], "caution": "Some of these results are doubtful; see the notes after them.", "structure": {"cell": {"a": 3.975, "b": 4.093, "c": 23.142}, "sites": [["La", "2a", 0, 0, 0], ["La", "4j", 0.5, 0, 0.1497], ["Co", "4i", 0, 0, 0.2488], ["Co", "4j", 0.5, 0, 0.4014], ["P", "4i", 0, 0, 0.4447], ["P", "4j", 0.5, 0, 0.3003]], "relaxed_in": "r²SCAN", "starting_structure": "a calculated one from the Open Quantum Materials Database"}, "values": {"sites": {"La1": {"Vzz_1e21_V_per_m2": -4.31, "asymmetry": 0.38, "isotope": "139La", "quadrupole_coupling_size_MHz": 21.4, "highest_NQR_line_MHz": 4.53}, "La2": {"Vzz_1e21_V_per_m2": -5.34, "asymmetry": 0.51, "isotope": "139La", "quadrupole_coupling_size_MHz": 26.6, "highest_NQR_line_MHz": 5.55}, "Co1": {"Vzz_1e21_V_per_m2": -3.21, "asymmetry": 0.03, "Vzz_axis": "along c", "isotope": "59Co", "quadrupole_coupling_size_MHz": 32.6, "highest_NQR_line_MHz": 6.99}, "Co2": {"Vzz_1e21_V_per_m2": 3.6, "asymmetry": 0.97, "Vzz_axis": "along b", "isotope": "59Co", "quadrupole_coupling_size_MHz": 36.6, "highest_NQR_line_MHz": 7.05}, "P1": {"Vzz_1e21_V_per_m2": 7.86, "asymmetry": 0.07}, "P2": {"Vzz_1e21_V_per_m2": -0.24, "asymmetry": 0.58}}}, "ground_state": {"method": "r²SCAN", "program": "dft", "energy_above_hull_meV_per_atom": 147, "magnetic_order": "antiferromagnetic", "kind_of_order_is_decided_in_this_method": false}, "notes_on_the_results": {"notes": ["By Löwdin's projections, Co1's d orbitals hold 7.95 electrons, and dxy + dx²−y² − (dxz + dyz)/2 − dz² is −0.22, with z along the axis of Vzz; Co2's d orbitals hold 8.01 electrons, and dxy + dx²−y² − (dxz + dyz)/2 − dz² is −0.24, with z along the axis of Vzz. These counts move charge from anions to cations, so they compare only between sites with like neighbours, and to about 0.03 electron. A positive imbalance makes Vzz more positive, but uneven p orbitals, which aren't counted, often outweigh it.", "At La1, La2, P1 and P2, a coarser mesh of k-points may change the gradient by up to a quarter, or by 0.04 × 10²¹ V/m² where it is small.", "Where the asymmetry is near 1, Vzz's sign and axis say little.", "The remaining notes are on the crystal's structure and ground state.", "The magnetic order is undecided, since the lowest states are too close to rank with confidence."]}, "run_times": {"this_property": ["r²SCAN single point with electric field gradients, 2 runs (22 atoms, spin-polarised): 90 s (264 k-points) and 1.9 min (484 k-points) on 16 vCPUs (Intel Xeon).", "r²SCAN single point (22 atoms, 400 k-points, spin-polarised): 2.2 min on 16 vCPUs (Intel Xeon).", "Together these used 90 vCPU-minutes."]}}